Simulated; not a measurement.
{"formula": "CuAu2F8", "space_group": "P2_1/c", "property": "vacancy", "of": {"defect": "Cu vacancy", "charge": 0}, "method": {"name": "r²SCAN supercell, relaxed in a fixed cell", "program": "dft", "known_error": "In 25 pure metals the vacancy's energy was 0.3 eV from the measured one on average and up to 1.1 eV off, and five vacancies other than O's in compounds with a gap were 0.2 to 1.1 eV too low; no alloy or metallic compound was checked, and of magnetic compounds only two oxides, whose O vacancies were 0.3 and 0.9 eV too high."}, "notes": ["It is in a ferromagnetic supercell of 88 atoms that repeats every 10.6 Å.", "In the compound the chemical potential of Cu is at most its element's, and wherever it is lower, the vacancy costs less by as much.", "Only the neutral defect was calculated, though in a crystal with a gap a charged one may cost less.", "The values leave out spin–orbit coupling.", "The remaining notes are on the crystal's structure and ground state.", "r²SCAN can choose the wrong magnetic order, or give one to a crystal that really has none."], "caution": "Some of these results are doubtful; see the notes after them.", "structure": {"cell": {"a": 5.31, "b": 10.902, "c": 7.626, "beta": 136.75}, "sites": [["Cu", "2a", 0, 0, 0], ["Au", "4e", 0.2328, 0.1828, 0.7615], ["F", "4e", 0.082, 0.0273, 0.7944], ["F", "4e", 0.0829, 0.726, 0.2478], ["F", "4e", 0.3722, 0.1626, 0.2281], ["F", "4e", 0.4506, 0.5909, 0.7426]], "relaxed_in": "r²SCAN", "starting_structure": "a guess, made by putting other elements into another crystal's structure, and relaxing or resizing it with learned potentials"}, "values": {"formation_energy_with_its_atom_put_in_its_element_eV": 5.07, "the_same_with_no_atom_moved_eV": 5.73, "element_as": "fcc Cu (space group Fm-3m)", "change_of_net_moment_muB": 1.0}, "ground_state": {"method": "r²SCAN", "program": "dft", "energy_above_hull_meV_per_atom": 0, "magnetic_order": "ferromagnetic"}, "notes_on_the_results": {"notes": ["Relaxing moves the nearest atoms: 6 F by 0.22 Å outwards on average.", "The crystal's gap in r²SCAN is 1.01 eV, and the vacancy leaves 2.0 empty states in it, about 0.7 eV above the valence band, and 2.0 holes in the valence band or near it. Further empty levels lie down to about 0.2 eV under the conduction band. Electrons or holes crowd the band of so small a cell, and an estimate of that, 0.17 eV, has been taken off the energy. Even so, the vacancy's energy can lie 0.5 eV from a lone one's.", "Many real oxides, nitrides and halides trap a hole on one or two anions beside a cation's vacancy, and a functional without exact exchange tends to spread it. So such a vacancy's empty levels may lie much deeper in the gap, and nothing here shows that it is a shallow acceptor.", "A learned potential (PET-OMat) gave DFT its first guess, and found no other low minimum by pushing the atoms around this vacancy. Four further starting structures for DFT had a new bond between two of the vacancy's anions. Those gave no clearly lower form.", "The remaining notes are on the crystal's structure and ground state.", "Without a U, the gap in r²SCAN of a compound with moments on an open d shell can be several times too narrow."]}, "run_times": {"this_property": ["The learned potential PET-OMat, relaxations of a supercell with a vacancy (87 atoms, 1 defect position): 86 s on 16 vCPUs (AMD EPYC).", "r²SCAN relaxation in a fixed cell, 6 runs (6 k-points, spin-polarised): from 54 s (88 atoms, 5 steps) to 3.0 min (87 atoms, 9 steps) on 16 vCPUs (AMD EPYC), summing to 12 min.", "r²SCAN single point, 8 runs (spin-polarised): from 22 s (22 atoms, 64 k-points) to 72 s (87 atoms, 16 k-points) on 16 vCPUs (AMD EPYC), summing to 6.9 min.", "r²SCAN single point (22 atoms, 24 k-points, spin-polarised): 24 s on 4 vCPUs (AMD EPYC).", "Together these used 5.4 vCPU-hours.", "Its runs, timed or not, include those on the perfect crystal, but not any shared ones behind its element's energy."]}}